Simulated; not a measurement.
{"formula": "Ca3IrO6", "space_group": "P2_1/c", "property": "magnetic ground state among collinear orders", "method": {"name": "r²SCAN", "program": "dft", "known_error": "On insulators without a U in our tests, it told rightly whether a magnet has a net moment or is an antiferromagnet in 124 of 135, missed measured ordered moments by 0.4 μB on average, and gave an order to 9 of 22 that really have none. Its competing phases and elements may have used one too. Put on one zero, their energies agreed within 0.13 meV per atom in nine of ten, but about one magnetic run in fifty ended in another state."}, "notes": ["The moments are spins alone, and a site's is that within a sphere whose radius is about 0.4 of its atom's shortest bond. That holds only a third to three quarters of a 4d or 5d ion's spin.", "A label such as O1 counts that element's sites, in the structure's order.", "The values with spin–orbit coupling rest on a further run, with no atom moved and the spins started along c. All the others leave it out.", "The magnetic orders were compared without spin–orbit coupling, which is strong on Ir, and can change which is lowest."], "caution": "Some of these results are doubtful; see the notes after them.", "structure": {"cell": {"a": 5.518, "b": 5.807, "c": 9.688, "beta": 124.67}, "sites": [["Ca", "2a", 0, 0, 0], ["Ca", "4e", 0.2636, 0.0617, 0.7456], ["Ir", "2d", 0.5, 0, 0.5], ["O", "4e", 0.1586, 0.0515, 0.2738], ["O", "4e", 0.2679, 0.6779, 0.0519], ["O", "4e", 0.4003, 0.2235, 0.0694]], "relaxed_in": "r²SCAN", "starting_structure": "a calculated one from the Open Quantum Materials Database"}, "values": {"magnetic_order": "antiferromagnetic", "kind_of_order_is_decided_in_this_method": true, "net_moment_μB_per_formula_unit": 0.0, "site_moments_μB": {"Ir": [1.17, -1.17], "O1": [0.16, -0.16], "O2": [0.18, -0.18], "O3": [0.16, -0.16]}, "with_spin_orbit": {"sizes_of_spin_moments_μB": {"Ir": 1.1, "O": 0.16}}, "without_it_on_the_same_k_points": {"sizes_of_spin_moments_μB": {"Ir": 1.17, "O": 0.16}}, "list_of_orders": [{"order": "the ground state's order (spins opposed in all of the Ir–Ir pairs at 5.52 Å, half at 5.65 Å and all at 5.81 Å)", "energy_meV_per_magnetic_atom": -35}, {"order": "spins opposed in none of the Ir–Ir pairs at 5.52 Å, all at 5.65 Å and none at 5.81 Å", "energy_meV_per_magnetic_atom": -35}, {"order": "spins opposed in all of the Ir–Ir pairs at 5.52 Å, half at 5.65 Å and none at 5.81 Å", "energy_meV_per_magnetic_atom": -31}, {"order": "spins opposed in none of the Ir–Ir pairs at 5.52 Å, half at 5.65 Å and all at 5.81 Å", "energy_meV_per_magnetic_atom": -30}, {"order": "parallel spins", "energy_meV_per_magnetic_atom": 0}]}, "ground_state": {"method": "r²SCAN", "program": "dft", "energy_above_hull_meV_per_atom": 0}, "notes_on_the_results": {"notes": ["By their coarse meshes of k-points, the list's energies can be several meV off.", "Spins are opposed in all of the Ir–Ir pairs at 5.52 Å and in half at 5.65 Å. The spins form alternating (1 1 −1) layers, 4.0 Å apart.", "This is the lowest state found from nine collinear starts. The list's distances and energies, per Ir, are from rougher runs with fewer k-points, on the structure relaxed from parallel spins. With the two compared states relaxed and with the full k-points, this state lies 35 meV per Ir below parallel spins. The list leaves out further states, from −23 up.", "Without a U, the gap in r²SCAN of a compound with moments on an open d shell can be several times too narrow."]}}